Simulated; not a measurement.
{"formula": "CsCoCrCl6", "space_group": "C2", "property": "relaxed structure and formation energy", "method": {"name": "r²SCAN+U+rVV10 (U = 2.3 eV on Co and 1 eV on Cr)", "program": "dft", "known_error": "On oxides and halides with a U in our tests, it missed measured formation enthalpies by 0.03 eV per atom and volumes by 2% on average. Its competing phases and elements may have used any of our builds. Put on one zero, their energies agreed within 0.13 meV per atom in nine of ten, but about one magnetic run in fifty ended in another state."}, "notes": ["A learned potential took the relaxation's first steps, and DFT finished it. No distortion of lower symmetry was looked for, except any that an order of spins or orbitals brings, so the crystal may be unstable against one.", "The hull is built from a list of measured and predicted phases of these elements, in the same method. Most of those were relaxed by a learned potential and then loosely by DFT, which in a few left the potential's cell as it was.", "The energies of the metals with a U, and of O₂, F₂ and Cl₂, each have a shift that is fitted to measured formation enthalpies.", "A label such as Cl1 counts that element's sites, in the structure's order.", "The crystal's structure is within 0.1 Å of space group P312.", "The formation energy is relative to bcc Cs, Co's fitted energy, Cr's fitted energy and Cl₂'s fitted energy.", "Our list of phases has no other structure of this formula, so none was compared.", "In our tests on five chlorides and bromides, the gap in r²SCAN with a U was up to 1.5 eV too narrow.", "r²SCAN+U+rVV10 can choose the wrong magnetic order, or give one to a crystal that really has none.", "With a U, an order of the d orbitals can distort a crystal far more than it really does."], "caution": "Some of these results are doubtful; see the notes after them.", "values": {"formation_energy_eV_per_atom": -1.499, "energy_above_hull_meV_per_atom": 45, "band_gap_eV": 2.79, "gap_is_direct": false, "least_direct_gap_eV": 2.84, "density_g_per_cm3": 2.91, "volume_Å3_per_atom": 28.93, "magnetic_order": "ferrimagnetic", "kind_of_order_is_decided_in_this_method": true, "net_moment_μB_per_formula_unit": 0.0, "dimensions_of_bonding": 3, "is_polar": false, "nearest_neighbours_Å": {"Cr–Cl": 2.36, "Co–Cl": 2.44, "Cs–Cl": 3.41}, "neighbours": {"Cs": "6 Cl at 3.41 Å", "Co": "6 Cl (4 at 2.44 and 2 at 2.45 Å) [CoCl₆ octahedron, angles 82 to 95°]", "Cr": "6 Cl at 2.36 Å [CrCl₆ octahedron, angles 85 to 95°]", "Cl1": "1 Cr at 2.36 Å, 1 Co at 2.44 Å (Cr–Cl–Co 97°) and 1 Cs at 3.41 Å", "Cl2": "1 Cr at 2.36 Å, 1 Co at 2.45 Å (Cr–Cl–Co 96°) and 1 Cs at 3.41 Å", "Cl3": "1 Cr at 2.36 Å, 1 Co at 2.44 Å (Cr–Cl–Co 96°) and 1 Cs at 3.41 Å"}, "shortest_distances_of_other_pairs_Å": {"Co–Cr": 3.57}, "lowest_mixture_of_other_formulas": [{"formula": "Cs3Cr2Cl9", "space_group": "P6_3/mmc", "share_of_atoms": 0.518, "formation_energy_eV_per_atom": -1.889, "structure_is_from": "the Materials Project"}, {"formula": "CoCl2", "space_group": "R-3m", "share_of_atoms": 0.333, "formation_energy_eV_per_atom": -1.06, "structure_is_from": "the Materials Project"}, {"formula": "CrCl3", "space_group": "R-3", "share_of_atoms": 0.148, "formation_energy_eV_per_atom": -1.428, "structure_is_from": "the Materials Project"}], "energy_above_that_mixture_meV_per_atom": 45}, "structure": {"cell": {"a": 6.183, "b": 10.757, "c": 7.829, "beta": 90.01}, "sites": [["Cs", "2a", 0, 0, 0], ["Co", "2b", 0, 0.3326, 0.5], ["Cr", "2b", 0, 0.6657, 0.5], ["Cl", "4c", 0.1319, 0.5044, 0.6752], ["Cl", "4c", 0.1729, 0.815, 0.674], ["Cl", "4c", 0.188, 0.1782, 0.6724]], "relaxed_in": "r²SCAN+U+rVV10 (U = 2.3 eV on Co and 1 eV on Cr)", "before_relaxation": {"source": "a calculated one from the Alexandria database", "space_group": "P312", "cell": {"a": 6.3, "c": 7.864}, "sites": [["Cs", "1a", 0, 0, 0], ["Co", "1d", "1/3", "2/3", 0.5], ["Cr", "1f", "2/3", "1/3", 0.5], ["Cl", "6l", 0.3782, 0.0094, 0.3274]]}}, "notes_on_the_results": {"notes": ["The crystal's relaxation began in space group P312 with 9 atoms in the primitive cell, and didn't keep that symmetry.", "Through its 6 Cl, Co shares edges with 3 Cr. Through its 6 Cl, Cr shares edges with 3 Co. That count leaves out Cs.", "Occupations of the d shells' natural orbitals, out of 1 for each spin, with U = 2.3 eV on Co and 1 eV on Cr: Co, majority 1.00 × 5 and minority 0.99 × 2, 0.13 × 2, 0.04; Cr, majority 0.98 × 3, 0.37 × 2 and minority 0.25 × 2, 0.08 × 3.", "The electrons with a U may settle in several states, and this is the lowest that a search found in this cell. The orbitals with a U have less symmetry than the starting structure, and the atoms were free to follow.", "The band gap is indirect, from the zone-boundary point k = (0, 1, 0) to a point near k = (0.24, 0.62, 0.36). Both edges of the gap belong to the spin of the negative moments. The least direct gap within one spin lies at a point near k = (0.33, 0.05, −0.33). Here k is in the reciprocal axes of the conventional cell."]}, "run_times": {"relaxation_and_ground_state": ["The learned potential PET-OMat, first guess at the structure, which DFT may not use (9 atoms): 7 s on 4 vCPUs (AMD EPYC).", "r²SCAN+U+rVV10 single point, 2 runs (9 atoms, 48 k-points, spin-polarised): 63 s to 2.3 min each on 4 vCPUs (Intel Xeon).", "r²SCAN+U+rVV10 search for the lowest filling of the orbitals, 3 runs (9 atoms, 12 k-points, spin-polarised, light settings): 41 s to 6.6 min each on 4 vCPUs (Intel Xeon), summing to 9.8 min.", "r²SCAN+U+rVV10 single point, 21 runs: from 15 s (9 atoms, 24 k-points, light settings) to 72 s (9 atoms, 48 k-points, spin-polarised) on 4 vCPUs (Intel Xeon), summing to 12 min.", "r²SCAN+U+rVV10 single point, 4 runs (18 atoms, 12 k-points, spin-polarised, light settings): 9 to 16 s each on 16 vCPUs (Intel Xeon), summing to 47 s.", "r²SCAN+U+rVV10 relaxation, 6 runs (spin-polarised): from 19 s (9 atoms, 48 k-points, 5 steps) to 44 s (18 atoms, 72 k-points, 4 steps) on 16 vCPUs, summing to 3.2 min.", "r²SCAN+U+rVV10 single point with band energies, 2 runs (9 atoms, 144 k-points, spin-polarised): 25 s (bands at 64 k-points) and 40 s (bands at 109 k-points) on 16 vCPUs (Intel Xeon).", "Together these used 3.0 vCPU-hours."]}}